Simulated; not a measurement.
{"formula": "LaSe2F", "space_group": "Cm", "property": "relaxed structure and formation energy", "method": {"name": "r²SCAN", "program": "dft", "known_error": "On compounds other than oxides and halides in our tests, it missed measured formation enthalpies by 0.06 eV per atom and volumes by 1.6% on average. Its competing phases and elements may have used any of our builds. Put on one zero, their energies agreed within 0.13 meV per atom in nine of ten, but about one magnetic run in fifty ended in another state."}, "notes": ["A learned potential took the relaxation's first steps, and DFT finished it. No distortion of lower symmetry was looked for, except any that an order of spins or orbitals brings, so the crystal may be unstable against one.", "The hull is built from a list of measured and predicted phases of these elements, in the same method. Most of those were relaxed by a learned potential and then loosely by DFT, which in a few left the potential's cell as it was.", "A label such as La1 counts that element's sites, in the structure's order.", "The formation energy is relative to double hcp La, trigonal Se and F₂ molecules.", "Our list of phases has no other structure of this formula, so none was compared."], "caution": "Some of these results are doubtful; see the notes after them.", "structure": {"cell": {"a": 10.727, "b": 4.204, "c": 8.986, "beta": 114.88}, "sites": [["La", "2a", 0, 0, 0], ["La", "2a", 0.408, 0, 0.5745], ["Se", "2a", 0.1326, 0, 0.6131], ["Se", "2a", 0.2567, 0, 0.9073], ["Se", "2a", 0.4883, 0, 0.2603], ["Se", "2a", 0.7186, 0, 0.2818], ["F", "2a", 0.524, 0, 0.8715], ["F", "2a", 0.8872, 0, 0.7024]], "relaxed_in": "r²SCAN", "before_relaxation": {"source": "a calculated one from the Alexandria database", "space_group": "Cm", "cell": {"a": 10.754, "b": 4.224, "c": 9.048, "beta": 115.53}, "sites": [["La", "2a", 0, 0, 0], ["La", "2a", 0.4054, 0, 0.5748], ["Se", "2a", 0.1281, 0, 0.6096], ["Se", "2a", 0.2586, 0, 0.9087], ["Se", "2a", 0.4821, 0, 0.2577], ["Se", "2a", 0.7153, 0, 0.2806], ["F", "2a", 0.525, 0, 0.8722], ["F", "2a", 0.8846, 0, 0.7016]]}}, "values": {"formation_energy_eV_per_atom": -2.44, "energy_above_hull_meV_per_atom": 79, "cohesive_energy_eV_per_atom": 4.91, "band_gap_eV": 0.38, "gap_is_direct": false, "least_direct_gap_eV": 0.57, "density_g_per_cm3": 5.71, "volume_Å3_per_atom": 22.98, "magnetic_order": "none", "dimensions_of_bonding": 3, "is_polar": true, "nearest_neighbours_Å": {"Se–Se": 2.4, "La–F": 2.42}, "neighbours": {"La1": "3 F (1 at 2.43 and 2 at 2.46 Å) and 7 Se (2 at 3.18, 3 at 3.19 and 2 at 3.37 Å)", "La2": "3 F (1 at 2.42 and 2 at 2.45 Å) and 6 Se at 3.11 to 3.31 Å [1 more Se at 3.96 Å]", "Se1, Se2 and Se3": "1 Se at 2.40 to 2.41 Å and 3 La at 3.11 to 3.28 Å", "Se4": "1 Se at 2.40 Å and 4 La (2 at 3.31 and 2 at 3.37 Å)", "F1 and F2": "3 La at 2.42 to 2.46 Å"}, "lowest_mixture_of_other_formulas": [{"formula": "La2SeF4", "space_group": "R-3m", "share_of_atoms": 0.438, "formation_energy_eV_per_atom": -4.026, "structure_is_by_analogy": true}, {"formula": "LaSe2", "space_group": "P2_1/c", "share_of_atoms": 0.375, "formation_energy_eV_per_atom": -2.02, "structure_is_from": "the Materials Project"}, {"formula": "Se", "share_of_atoms": 0.188}], "energy_above_that_mixture_meV_per_atom": 79}, "notes_on_the_results": {"notes": ["With a gap as narrow as this crystal's, r²SCAN can put the wrong valley lowest, as it does in Ge.", "Through its 7 Se and 3 F, La1 shares faces with 2 La, edges with 3 La, and corners with 8 La. Through its 6 Se and 3 F, La2 shares faces with 2 La, edges with 3 La, and corners with 8 La.", "No moments survive from a start with parallel spins.", "The band gap is indirect, from the zone-boundary point k = (1, 0, −0.5) to the zone-boundary point k = (1, 0, 0). The least direct gap lies at the zone-boundary point k = (1, 0, −0.5). Here k is in the reciprocal axes of the conventional cell.", "In r²SCAN, a gap as narrow as this crystal's is often half the real one, or less."]}, "run_times": {"relaxation_and_ground_state": ["The learned potential PET-MAD, first guess at the structure, which DFT may not use (8 atoms): 10 s on 4 vCPUs (AMD EPYC).", "r²SCAN single point, 3 runs (8 atoms): from 14 s (72 k-points, spin-polarised) to 29 s (240 k-points) on 4 vCPUs, summing to 70 s.", "r²SCAN relaxation (8 atoms, 108 k-points, 7 steps): 13 s on 16 vCPUs (Intel Xeon).", "r²SCAN single point with band energies (8 atoms, 120 k-points, bands at 219 k-points): 18 s on 16 vCPUs (Intel Xeon).", "r²SCAN single point with band energies (8 atoms, 120 k-points, bands at 22 k-points): 19 s on 4 vCPUs (Intel Xeon).", "Together these used 15 vCPU-minutes."]}}